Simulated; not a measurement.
{"formula": "LaMoO4Cl", "space_group": "C2/m", "property": "spin–orbit splittings at the band edges", "method": {"name": "r²SCAN with spin–orbit coupling", "program": "dft", "known_error": "In our tests on 11 semiconductors with no atom heavier than tellurium, r²SCAN's split-off energies were typically 5% under the measured ones (in Carrier and Wei, arXiv:cond-mat/0403409), while its gaps are usually too narrow, and its spin splittings have had only one test against measurement (Sakano et al., arXiv:1205.3005)."}, "notes": ["The bands, and so the gap, were made self-consistent with spin–orbit coupling, with no atom moved.", "The crystal has an inversion, which with time reversal keeps every level twofold, so no band's spins are split.", "Coordinates of k are in the reciprocal axes of the conventional cell.", "The remaining notes are on the crystal's structure and ground state.", "In a wide-gap oxide of Ti, V, Nb, Ta, Mo or W, the gap in r²SCAN is typically 0 to 15% below the measured edge of absorption, by our tests."], "caution": "The crystal's structure or ground state is in some doubt; see the notes after the results.", "values": {"r²SCAN_gap_without_the_coupling_eV": 3.3, "r²SCAN_gap_with_the_coupling_eV": 3.29, "valence_top_at": "Γ", "conduction_bottom_at": "zone-boundary point k = (0, 0, 0.5)", "valence_spin_splitting_meV": 0, "valence_spin_splitting_coefficient_α_eV_Å": 0, "conduction_spin_splitting_meV": 0, "conduction_spin_splitting_coefficient_α_eV_Å": 0}, "structure": {"cell": {"a": 10.615, "b": 7.593, "c": 7.087, "beta": 106.29}, "sites": [["La", "4i", 0.2234, 0, 0.1213], ["Mo", "4i", 0.3634, 0, 0.7355], ["O", "4i", 0.2942, 0, 0.481], ["O", "4i", 0.4655, 0, 0.2102], ["O", "8j", 0.1922, 0.3182, 0.1491], ["Cl", "4i", 0.0149, 0, 0.7626]], "relaxed_in": "r²SCAN", "starting_structure": "a calculated one from the Open Quantum Materials Database"}, "ground_state": {"method": "r²SCAN", "program": "dft", "energy_above_hull_meV_per_atom": 21, "magnetic_order": "none"}, "notes_on_the_results": {"notes": ["Without the coupling, neither edge is a threefold level that lies clear of the other bands, so no split-off energy is given.", "The remaining notes are on the crystal's structure and ground state.", "The crystal lies 21 meV per atom above another structure of this formula, one from the Materials Project in space group P2_1/c."]}, "run_times": {"this_property": ["r²SCAN+SOC single point with band energies (14 atoms, 45 k-points, with a search for the band edges over many further k-points): 10 s on 16 vCPUs (AMD EPYC)."]}}